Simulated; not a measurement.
{"formula": "MgTiB4", "space_group": "P6/mmm", "property": "electric field gradients and quadrupole couplings", "method": {"name": "r²SCAN", "program": "dft", "known_error": "In our tests on 74 crystals, 83 quadrupole couplings of various elements lay typically 10% from the measured ones, and within 25% four times in five, though small ones can be far off."}, "notes": ["The gradients are for atoms at rest. Vzz is the tensor's principal value of largest size. A coupling is the size of eQVzz/h, for the isotope's tabulated quadrupole moment Q (Stone, IAEA, INDC(NDS)-0833, 2021)."], "caution": "Some of these results are doubtful; see the notes after them.", "values": {"sites": {"Mg": {"Vzz_1e21_V_per_m2": 0.11, "asymmetry": 0.0, "isotope": "25Mg", "quadrupole_coupling_size_MHz": 0.549, "highest_NQR_line_MHz": 0.165}, "Ti": {"Vzz_1e21_V_per_m2": 2.65, "asymmetry": 0.0, "isotope": "49Ti", "quadrupole_coupling_size_MHz": 15.8, "highest_NQR_line_MHz": 3.39}, "B": {"Vzz_1e21_V_per_m2": 0.89, "asymmetry": 0.0, "Vzz_axis": "along c", "isotope": "11B", "quadrupole_coupling_size_MHz": 0.872, "highest_NQR_line_MHz": 0.436}}}, "structure": {"cell": {"a": 3.038, "c": 6.807}, "sites": [["Mg", "1a", 0, 0, 0], ["Ti", "1b", 0, 0, 0.5], ["B", "4h", "1/3", "2/3", 0.2656]], "relaxed_in": "r²SCAN", "starting_structure": "a calculated one from the Open Quantum Materials Database"}, "ground_state": {"method": "r²SCAN", "program": "dft", "energy_above_hull_meV_per_atom": 24, "magnetic_order": "none"}, "notes_on_the_results": {"notes": ["By Löwdin's projections, B's p orbital along the axis of Vzz holds 0.97 electrons, and the two across it 0.92 each on average. These counts move charge from anions to cations, so they compare only between sites with like neighbours, and to about 0.03 electron. In our tests an imbalance of under 0.2 electron followed the gradient poorly.", "At Mg and Ti, a coarser mesh of k-points may change the gradient by up to a quarter, or by 0.04 × 10²¹ V/m² where it is small."]}, "run_times": {"this_property": ["r²SCAN single point with electric field gradients, 2 runs (6 atoms): 10 s (4,410 k-points) and 14 s (8,748 k-points) on 4 vCPUs (AMD EPYC).", "r²SCAN single point (6 atoms, 2,048 k-points): 8 s on 4 vCPUs (AMD EPYC).", "Together these used 2.1 vCPU-minutes."]}}